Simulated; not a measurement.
{"formula": "Sc5Ru4Zn", "space_group": "P4/mmm", "property": "electric field gradients and quadrupole couplings", "method": {"name": "r²SCAN", "program": "dft", "known_error": "In our tests on 74 crystals, 83 quadrupole couplings of various elements lay typically 10% from the measured ones, and within 25% four times in five, though small ones can be far off."}, "notes": ["The gradients are for atoms at rest. Vzz is the tensor's principal value of largest size. A coupling is the size of eQVzz/h, for the isotope's tabulated quadrupole moment Q (Stone, IAEA, INDC(NDS)-0833, 2021). A site's number counts its element's sites in the structure's order."], "caution": "Some of these results are doubtful; see the notes after them.", "structure": {"cell": {"a": 3.224, "c": 16.14}, "sites": [["Sc", "1a", 0, 0, 0], ["Sc", "2g", 0, 0, 0.1952], ["Sc", "2g", 0, 0, 0.3878], ["Ru", "2h", 0.5, 0.5, 0.0992], ["Ru", "2h", 0.5, 0.5, 0.2986], ["Zn", "1d", 0.5, 0.5, 0.5]], "relaxed_in": "r²SCAN", "starting_structure": "a calculated one from the Open Quantum Materials Database"}, "values": {"sites": {"Sc1": {"Vzz_1e21_V_per_m2": 0.04}, "Sc2": {"Vzz_1e21_V_per_m2": -0.04}, "Sc3": {"Vzz_1e21_V_per_m2": 0.98, "asymmetry": 0.0, "Vzz_axis": "along c", "isotope": "45Sc", "quadrupole_coupling_size_MHz": 5.21, "highest_NQR_line_MHz": 1.12}, "Ru1": {"Vzz_1e21_V_per_m2": null}, "Ru2": {"Vzz_1e21_V_per_m2": 2.77, "asymmetry": 0.0, "isotope": "101Ru", "quadrupole_coupling_size_MHz": 30.8, "highest_NQR_line_MHz": 9.23}, "Zn": {"Vzz_1e21_V_per_m2": -2.04, "asymmetry": 0.0, "isotope": "67Zn", "quadrupole_coupling_size_MHz": 6.02, "highest_NQR_line_MHz": 1.8}}}, "ground_state": {"method": "r²SCAN", "program": "dft", "energy_above_hull_meV_per_atom": 18, "magnetic_order": "none"}, "notes_on_the_results": {"notes": ["In 10²¹ V/m², Vzz comes out as −0.21 (asymmetry 0.00) at Ru1. That isn't given as a value, since it changes much with the k-points.", "At Sc2, a coarser mesh of k-points changes the gradient by 79%.", "At Ru2 and Zn, a coarser mesh of k-points may change the gradient by up to a quarter, or by 0.04 × 10²¹ V/m² where it is small.", "At Sc1 the asymmetry comes out as 0.00, with Vzz along c, and 45Sc's coupling and highest NQR line as 0.211 and 0.045 MHz. Only Vzz is given as a value, and it shows only that the gradient is near zero, since in a metal so small a one may be mostly the k-mesh's noise.", "At Sc2 the asymmetry comes out as 0.00, with Vzz along c, and 45Sc's coupling and highest NQR line as 0.187 and 0.04 MHz. Only Vzz is given as a value, and it shows only that the gradient is near zero, since in a metal so small a one may be mostly the k-mesh's noise."]}, "run_times": {"this_property": ["r²SCAN single point with electric field gradients, 2 runs (10 atoms): 12 s (1,176 k-points) and 17 s (2,352 k-points) on 16 vCPUs (AMD EPYC)."]}}